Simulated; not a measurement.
{"formula": "MnPt5Sb", "space_group": "P4/mmm", "property": "magnetic moments under pressure", "method": {"name": "r²SCAN, from cells of slightly less and more volume with the shape and atoms relaxed, at 0 K", "program": "dft", "known_error": "In our tests of r²SCAN on three strongly magnetic metals, the net moment's fall with pressure was within 12% of the measured one in two of them, but three times too small in YFe₂, and in 29 crystals whose d ln m/d ln V was 1 or more, another meta-GGA found no magnetic order in half, and typically differed by a factor of two in the rest."}, "notes": ["The values leave out spin–orbit coupling.", "The remaining notes are on the crystal's structure and ground state.", "r²SCAN can give a metal moments that are too large, or that the real one lacks, and can choose the wrong order."], "values": {"log_moment_slope_with_log_volume": 0.26, "hydrostatic_bulk_modulus_GPa": 196}, "structure": {"cell": {"a": 3.941, "c": 7.597}, "sites": [["Mn", "1a", 0, 0, 0], ["Pt", "1c", 0.5, 0.5, 0], ["Pt", "4i", 0, 0.5, 0.2574], ["Sb", "1d", 0.5, 0.5, 0.5]], "relaxed_in": "r²SCAN", "starting_structure": "a calculated one, made by putting other elements into a structure from the Materials Project or the Crystallography Open Database and relaxing it with the learned potential PET-OMat"}, "ground_state": {"method": "r²SCAN", "program": "dft", "energy_above_hull_meV_per_atom": 0, "magnetic_order": "ferromagnetic"}, "notes_on_the_results": {"notes": ["With 2% less and more volume (steps of 0.02 in ln V), and the shape and atoms relaxed, in the same magnetic order, the pressure changes by +4.13 and −3.71 GPa, which is a bulk modulus of 196 GPa. Each 1% of volume changes a by 0.33% and c by 0.34%.", "The integral of the spin density's size, which is 0.73 μB per atom, changes by −0.52% when squeezed and by +0.52% when stretched, so d ln m/d ln V is 0.26. The net moment changes by −0.021 and +0.022 μB per formula unit."]}, "run_times": {"this_property": ["r²SCAN relaxation in a fixed cell, 7 runs (7 atoms, 810 k-points, spin-polarised): from 10 s (1 step) to 21 s (3 steps) on 16 vCPUs (AMD EPYC), summing to 99 s."]}}